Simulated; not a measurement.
{"formula": "YbMnO4", "space_group": "I4_1/amd", "property": "relaxed structure and formation energy", "method": {"name": "r²SCAN+U (U = 1.7 eV on Mn)", "program": "dft", "known_error": "On oxides and halides with a U in our tests, it missed measured formation enthalpies by 0.03 eV per atom and volumes by 1% on average."}, "notes": ["A learned potential took the relaxation's first steps, and DFT finished it. No distortion of lower symmetry was looked for, except any that an order of spins or orbitals brings, so the crystal may be unstable against one.", "The values with spin–orbit coupling rest on a further run, with no atom moved and the spins started along c. All the others leave it out.", "The hull is built from a list of measured and predicted phases of these elements, in the same method. Most of those were relaxed by a learned potential and then loosely by DFT, which in a few left the potential's cell as it was.", "The energies of the metals with a U, and of O₂, F₂ and Cl₂, each have a shift that is fitted to measured formation enthalpies.", "The formation energy is relative to fcc Yb, Mn's fitted energy and O₂'s fitted energy.", "Our list of phases has no other structure of this formula, so none was compared.", "r²SCAN binds trivalent Yb too weakly, by about 0.6 eV for each Yb atom beyond its usual error, and divalent YbCl₂ by 0.4, in our tests against measurement. It also puts Yb's filled 4f levels too high, which narrows the gap of a compound of divalent Yb or closes it.", "r²SCAN+U can choose the wrong magnetic order, or give one to a crystal that really has none."], "caution": "Some of these results are doubtful; see the notes after them.", "structure": {"origin_choice": 2, "cell": {"a": 7.02, "c": 6.159}, "sites": [["Yb", "4a", 0, 0.75, 0.125], ["Mn", "4b", 0, 0.25, 0.375], ["O", "16h", 0, 0.0663, 0.1992]], "relaxed_in": "r²SCAN+U (U = 1.7 eV on Mn)", "before_relaxation": {"source": "a guess, made by putting other elements into another crystal's structure, and relaxing or resizing it with learned potentials", "space_group": "I4_1/amd", "origin_choice": 2, "cell": {"a": 7.041, "c": 6.164}, "sites": [["Yb", "4a", 0, 0.75, 0.125], ["Mn", "4b", 0, 0.25, 0.375], ["O", "16h", 0, 0.0659, 0.1998]]}}, "values": {"formation_energy_eV_per_atom": -2.317, "energy_above_hull_meV_per_atom": 182, "band_gap_eV": 0.0, "states_at_fermi_level_per_eV_per_atom": 0.26, "unenhanced_sommerfeld_coefficient_mJ_per_K2_per_mol_of_atoms": 0.62, "density_g_per_cm3": 6.39, "volume_Å3_per_atom": 12.64, "magnetic_order": "ferrimagnetic", "kind_of_order_is_decided_in_this_method": false, "net_moment_μB_per_formula_unit": 1.0, "formation_energy_with_spin_orbit_eV_per_atom": -2.312, "band_gap_with_spin_orbit_eV": 0.0, "states_at_fermi_level_with_spin_orbit_per_eV_per_atom": 1.51, "dimensions_of_bonding": 3, "is_polar": false, "nearest_neighbours_Å": {"Mn–O": 1.68, "Yb–O": 2.27}, "neighbours": {"Yb": "8 O (4 at 2.27 and 4 at 2.38 Å)", "Mn": "4 O at 1.68 Å [MnO₄ tetrahedron, angles 100 to 114°]", "O": "1 Mn at 1.68 Å and 2 Yb at 2.27 and 2.38 Å"}, "shortest_distances_of_other_pairs_Å": {"Yb–Mn": 3.08, "Yb–Yb": 3.83, "Mn–Mn": 3.83}, "lowest_mixture_of_other_formulas": [{"formula": "Yb2Mn2O7", "space_group": "Fd-3m", "share_of_atoms": 0.917, "formation_energy_eV_per_atom": -2.726, "structure_is_by_analogy": true}, {"formula": "O2", "share_of_atoms": 0.083}], "energy_above_that_mixture_meV_per_atom": 182}, "notes_on_the_results": {"notes": ["The states at the Fermi level are averaged over about 0.1 eV. Its bands overlap so little that this average may be what gives it most of them, so they and the Sommerfeld coefficient are only rough.", "Through its 8 O, Yb shares edges with 4 Yb and 2 Mn, and corners with 4 Mn. Through its 4 O, Mn shares edges with 2 Yb, and corners with 4 Yb.", "The relaxed crystal is itself among the listed phases, one built by analogy with a form of YbVO₄.", "The magnetic order is undecided, since the lowest states are too close to rank with confidence.", "Occupations of the d shells' natural orbitals, out of 1 for each spin, with U = 1.7 eV on Mn: Mn, majority 0.99, 0.97, 0.48 × 3 and minority 0.39 × 2, 0.37, 0.27, 0.25.", "The electrons with a U may settle in several states, and this is the lowest that a search found in this cell.", "Any gap is under 0.05 eV, as the valence and conduction bands touch or nearly do. They are at most 0.02 eV apart.", "With spin–orbit coupling it has no gap, as the valence and conduction bands, of both spins together, overlap by at least 0.02 eV. Spin–orbit coupling's change in the states at the Fermi level is so large that it may come from a sharp peak in the density of states, and is then unreliable.", "The crystal comes out as a metal with its U, which suits insulators: a U favours moments, and an order of charges or orbitals that would open a gap can be missed."]}, "run_times": {"relaxation_and_ground_state": ["The learned potential PET-OMat, first guess at the structure, which DFT may not use (12 atoms): 9 s on 4 vCPUs (Intel Xeon).", "r²SCAN+U single point, 29 runs: from 30 s (12 atoms, 32 k-points, spin-polarised, light settings) to 6.8 min (12 atoms, 5×5×5 k-mesh, spin-polarised, light settings) on 4 vCPUs (Intel Xeon), summing to 52 min.", "r²SCAN+U single point, 12 runs (spin-polarised): from 33 s (12 atoms, 576 k-points) to 7.4 min (24 atoms, 64 k-points, light settings) on 16 vCPUs, summing to 33 min.", "r²SCAN+U search for the lowest filling of the orbitals, 2 runs (12 atoms, 3×3×3 k-mesh, spin-polarised, light settings): 33 to 94 s each on 4 vCPUs (Intel Xeon).", "r²SCAN+U relaxation, 7 runs (12 atoms, spin-polarised): from 38 s (256 k-points, 2 steps) to 7.7 min (256 k-points, 11 steps) on 16 vCPUs, summing to 25 min.", "r²SCAN+U single point with band energies, 4 runs (12 atoms, 576 k-points, spin-polarised): from 37 s (bands at 148 k-points) to 2.2 min (bands at 469 k-points) on 16 vCPUs, summing to 4.8 min.", "r²SCAN+U single point with density of states (12 atoms, 5×5×5 k-mesh, 10×10×10 k-mesh for the density of states, spin-polarised): 17 s on 16 vCPUs (AMD EPYC).", "r²SCAN+U+SOC single point with density of states (12 atoms, 5×5×5 k-mesh, 10×10×10 k-mesh for the density of states): 85 s on 16 vCPUs (AMD EPYC).", "r²SCAN+U+SOC single point with band energies (12 atoms, 5×5×5 k-mesh, bands at 17 k-points): 84 s on 16 vCPUs (Intel Xeon).", "Together these used 21 vCPU-hours."]}}